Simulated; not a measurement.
{"formula": "CaLa2Cu9", "space_group": "R-3m", "property": "relaxed structure and formation energy", "method": {"name": "r²SCAN", "program": "dft", "known_error": "On alloys and other crystals with few anions or none in our tests, it missed measured formation enthalpies by 0.05 eV per atom and volumes by 1.5% on average. Its competing phases and elements may have used any of our builds. Put on one zero, their energies agreed within 0.13 meV per atom in nine of ten, but about one magnetic run in fifty ended in another state."}, "notes": ["A learned potential took the relaxation's first steps, and DFT finished it. No distortion of lower symmetry was looked for, except any that an order of spins or orbitals brings, so the crystal may be unstable against one.", "The hull is built from a list of measured and predicted phases of these elements, in the same method. Most of those were relaxed by a learned potential and then loosely by DFT, which in a few left the potential's cell as it was.", "In our tests the cohesive energies of 22 transition metals missed by 0.4 eV per atom on average, and a compound carries its elements' errors in proportion.", "The states at the Fermi level are averaged over about 0.1 eV.", "A label such as Cu1 counts that element's sites, in the structure's order.", "The formation energy is relative to fcc Ca, double hcp La and fcc Cu.", "Our list of phases has no other structure of this formula, so none was compared."], "values": {"formation_energy_eV_per_atom": -0.102, "energy_above_hull_meV_per_atom": 53, "cohesive_energy_eV_per_atom": 3.85, "band_gap_eV": 0.0, "states_at_fermi_level_per_eV_per_atom": 0.4, "unenhanced_sommerfeld_coefficient_mJ_per_K2_per_mol_of_atoms": 0.95, "density_g_per_cm3": 7.49, "volume_Å3_per_atom": 16.45, "magnetic_order": "none", "dimensions_of_bonding": 3, "is_polar": false, "nearest_neighbours_Å": {"Cu–Cu": 2.47, "Ca–Cu": 3.0, "La–Cu": 3.06}, "neighbours": {"Ca": "18 Cu (6 at 3.00 and 12 at 3.27 Å) and 2 La at 3.61 Å", "La": "12 Cu (9 at 3.06 and 3 at 3.24 Å), 3 La at 3.24 Å and 1 Ca at 3.61 Å", "Cu1": "6 Cu at 2.68 Å and 6 La at 3.06 Å [icosahedron]", "Cu2": "9 Cu (3 at 2.47, 3 at 2.51 and 3 at 3.00 Å) and 3 Ca at 3.00 Å", "Cu3": "7 Cu at 2.47 to 2.68 Å, 3 La (2 at 3.06 and 1 at 3.24 Å) and 2 Ca at 3.27 Å [icosahedron]"}, "lowest_mixture_of_other_formulas": [{"formula": "CaCu5", "space_group": "P6/mmm", "share_of_atoms": 0.5, "formation_energy_eV_per_atom": -0.115, "structure_is_from": "the Materials Project"}, {"formula": "LaCu2", "space_group": "P6/mmm", "share_of_atoms": 0.5, "formation_energy_eV_per_atom": -0.195, "structure_is_from": "the Materials Project"}], "energy_above_that_mixture_meV_per_atom": 53}, "structure": {"cell": {"a": 5.19, "c": 25.388}, "sites": [["Ca", "3a", 0, 0, 0], ["La", "6c", 0, 0, 0.1424], ["Cu", "3b", 0, 0, 0.5], ["Cu", "6c", 0, 0, 0.3315], ["Cu", "18h", 0.1635, 0.8365, 0.4118]], "relaxed_in": "r²SCAN", "before_relaxation": {"source": "a calculated one from the Alexandria database", "space_group": "R-3m", "cell": {"a": 5.254, "c": 25.516}, "sites": [["Ca", "3a", 0, 0, 0], ["La", "6c", 0, 0, 0.1416], ["Cu", "3b", 0, 0, 0.5], ["Cu", "6c", 0, 0, 0.3318], ["Cu", "18h", 0.1642, 0.8358, 0.4125]]}}, "notes_on_the_results": {"notes": ["No lower state came from starting with parallel or opposed spins."]}, "run_times": {"relaxation_and_ground_state": ["The learned potential PET-MAD, first guess at the structure, which DFT may not use (12 atoms): 10 s on 4 vCPUs (AMD EPYC).", "r²SCAN single point, 8 runs (12 atoms): from 13 s (196 k-points, light settings) to 45 s (196 k-points, spin-polarised, light settings) on 4 vCPUs (Intel Xeon), summing to 3.3 min.", "r²SCAN single point, 4 runs (24 atoms, spin-polarised, light settings): from 9 s (98 k-points) to 43 s (100 k-points) on 16 vCPUs, summing to 2.0 min.", "r²SCAN relaxation (12 atoms, 196 k-points, 5 steps): 22 s on 16 vCPUs (AMD EPYC).", "r²SCAN single point with band energies (12 atoms, 256 k-points, bands at 150 k-points): 26 s on 16 vCPUs (Intel Xeon).", "Together these used 59 vCPU-minutes."]}}